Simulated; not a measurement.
{"formula": "SrCu2In4", "space_group": "Pnma", "property": "plasma frequency and Fermi velocity", "method": {"name": "r²SCAN", "program": "The DFT code and BoltzTraP2 26.3.1", "known_error": "In our tests on 28 metals, its plasma frequencies missed the measured ones by 13% in the median and were mostly too high, most of all in the magnets Fe and FeSn, at 1.7 and 2.6 times the measured."}, "notes": ["BoltzTraP2 interpolated the bands from 2938 irreducible k-points. The sums over the Fermi surface are at 300 K, without spin–orbit coupling. The plasma frequency is Drude's, unscreened. All electrons are taken to have one mean free path λ, which isn't calculated. Correlations that make electrons heavier are left out."], "values": {"plasma_frequency_eV": 4.47, "rms_fermi_velocity_1e5_m_per_s": 7.4, "resistivity_times_mean_free_path_1e-16_ohm_m2": 19.3, "lowest_plasma_frequency_eV": 3.49, "highest_plasma_frequency_eV": 5.48, "resistivity_times_mean_free_path_along_best_axis_1e-16_ohm_m2": 13.1, "resistivity_times_mean_free_path_along_worst_axis_1e-16_ohm_m2": 28.8}, "structure": {"cell": {"a": 18.382, "b": 4.571, "c": 7.337}, "sites": [["Sr", "4c", 0.1365, 0.25, 0.0219], ["Cu", "4c", 0.2219, 0.25, 0.5357], ["Cu", "4c", 0.4606, 0.25, 0.7604], ["In", "4c", 0.075, 0.25, 0.5027], ["In", "4c", 0.3038, 0.25, 0.2308], ["In", "4c", 0.3147, 0.25, 0.8314], ["In", "4c", 0.4668, 0.25, 0.3217]], "relaxed_in": "r²SCAN", "starting_structure": "a calculated one from the Alexandria database"}, "ground_state": {"method": "r²SCAN", "program": "dft", "energy_above_hull_meV_per_atom": 58, "magnetic_order": "none"}, "notes_on_the_results": {"notes": ["The plasma frequency is 5.48 eV along b, 4.20 along c and 3.49 along a, with a root mean square of 4.47. On their own k-mesh, these sums have 0.31 states per eV and atom at the Fermi level.", "The resistivity times λ is 13.1 × 10⁻¹⁶ Ω m² along b, 22.3 along c and 28.8 along a, with a harmonic mean of 19.3."]}, "run_times": {"this_property": ["r²SCAN single point with band energies, 16 runs (28 atoms, 84 k-points): from 59 s (bands at 78 k-points) to 6.0 min (bands at 320 k-points) on 16 vCPUs (Intel Xeon), summing to 47 min.", "BoltzTraP2, band interpolation and Boltzmann transport, 6 runs (28 atoms, 12 bands): from 3 s (78 irreducible k-points) to 63 s (2,938 irreducible k-points) on 4 vCPUs (AMD EPYC), summing to 94 s.", "Together these used 13 vCPU-hours."]}}